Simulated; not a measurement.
{"formula": "YNi4Rh2", "space_group": "I4/mmm", "property": "orbital make-up of the electronic states", "method": {"name": "r²SCAN, with Löwdin's projections of the states", "program": "our DFT code", "known_error": "In our tests on 61 crystals, our DFT code and VASP agreed within 0.05 eV on a centre and 1 point on a share nine times in ten, but another choice of orbitals often changes a share by 10 to 60% of itself, and typically moves a centre by 0.1 eV, or by 0.3 for an early metal's d and 0.7 for a metal's p."}, "notes": ["Our DFT code projects the states on free atoms' orbitals, made orthogonal by Löwdin's method, and our own script averages over energy, so counts and shares are approximate.", "A shell's centre is the mean energy of the middle 80% of its filled states, over all its element's atoms, and its marks are the means around their 10% and 90% points. Its count includes its share of the bonds, so a formally empty shell has one too.", "Energies are from the Fermi level, and states are counted down to −12 eV, or −17 for Y 4d. A shell may have gaps between its marks, so its centre is a mean and needn't be a level. Weight in a distant band can pull a mark far out, and the centre too.", "Densities of states are of both spins, and are converged to about 5%, except beside narrow peaks and in dips. Those at the Fermi level are averaged over about 0.1 eV, so beside a steep edge they take in its tail.", "The rest of the states lies in shells that aren't named, such as most elements' outer s, or in no orbital, as between the atoms. Most metals' empty p shells aren't projected on, so their neighbours' counts and shares take in part of that weight.", "The d shell of Y is wide enough to take in part of the neighbours' states, so its weight in the filled states and at the Fermi level can be too high."], "caution": "The crystal's structure or ground state is in some doubt; see the notes after the results.", "values": {"filled_shells": {"Y 4d": {"electrons_per_atom": 2.3, "centre_eV": -2.86, "lower_mark_eV": -5.1, "upper_mark_eV": -0.8}, "Ni 3d": {"electrons_per_atom": 8.8, "centre_eV": -1.87, "lower_mark_eV": -3.7, "upper_mark_eV": -0.6}, "Rh 4d": {"electrons_per_atom": 8.3, "centre_eV": -3.1, "lower_mark_eV": -5.1, "upper_mark_eV": -0.7}}, "states_at_the_fermi_level_per_eV_per_atom": 0.79, "mean_states_per_eV_per_atom_in_ranges_from_the_fermi_level": {"−1.5 to 0 eV": 1.82, "−0.3 to 0 eV": 0.87, "0 to 0.3 eV": 0.88, "0 to 1.5 eV": 0.67}, "shares_at_the_fermi_level_percent": {"Ni 3d": 50, "Rh 4d": 38, "Y 4d": 4, "the rest": 7}, "states_at_the_fermi_level_per_eV_per_atom_of_its_element": {"Y 4d": 0.22, "Ni 3d": 0.7, "Rh 4d": 1.07}}, "structure": {"cell": {"a": 6.174, "c": 5.027}, "sites": [["Y", "2a", 0, 0, 0], ["Ni", "8h", 0.3077, 0.3077, 0], ["Rh", "4d", 0, 0.5, 0.25]], "relaxed_in": "r²SCAN", "starting_structure": "a calculated one from the Alexandria database"}, "ground_state": {"method": "r²SCAN", "program": "our DFT code", "energy_above_hull_meV_per_atom": 94, "magnetic_order": "antiferromagnetic"}, "notes_on_the_results": {"notes": ["Within 1.5 eV of the Fermi level the density of states, per eV and atom and averaged over about 0.1 eV, is highest (2.72) at −0.70 eV. It stays above half of that from −2.83 to −0.33 eV, which reaches beyond those 1.5 eV. Within 1.5 eV of the Fermi level it is lowest (0.37) at +0.95 eV.", "The remaining notes are on the crystal's structure and ground state.", "DFT often gives a metal weak moments that the real one lacks, so this one's may not be real."]}, "run_times": {"this_property": ["Our DFT code, r²SCAN single point with density of states (14 atoms, 252 k-points, 1,573-point k-mesh for the density of states, spin-polarised): 38 s on 16 vCPUs (AMD EPYC)."]}}